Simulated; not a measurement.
{"formula": "IrBi4", "space_group": "I4_1/a", "property": "optical response and colour of a metal", "method": {"name": "r²SCAN+rVV10", "program": "dft", "known_error": "In our tests on 21 metals, its reflectance near 633 nm missed the measured one by 4 percentage points in the median, but by 19 to 28 in copper, TiN and AuAl₂, and in an earlier test by 38 in VN."}, "notes": ["The spectrum is that of independent particles, without local fields or spin–orbit coupling. The free electrons' damping isn't calculated, but taken as 0.1 eV. The transitions between bands are smeared by 0.1 eV, and their lifetimes, which would smooth peaks and dips, are left out.", "A reflectance is a flat surface's at normal incidence, and the colour is that of its mirror reflection in daylight. They and ε are means over polarisations. The film is free-standing and has that mean ε, and the sunlight is AM1.5G. The sphere is far smaller than the wavelength, and a value for a range is a mean over photon energy. The dip is the lowest clear local minimum from 390 to 750 nm, and its place is only rough.", "The lowest plasmon is taken as the first energy at which ε₁ rises through zero with an ε₂ under 2, or under 5 if that zero is sharp. The strongest peak of energy loss can lie far higher. Over 8 eV ε₁ often grazes zero, so the plasmon can be many eV wide, and another zero could have counted. Its energy hasn't been tested against measurement."], "caution": "The crystal's structure or ground state is in some doubt; see the notes after the results.", "values": {"unscreened_plasma_energy_of_free_electrons_eV": 3.91, "least_unscreened_plasma_energy_over_polarisations_eV": 3.71, "polarisation_of_plasmon_and_onset": "along c", "lowest_plasmon_eV": 15.55, "interband_onset_eV": null, "reflectance_percent": {"450 nm": 56, "550 nm": 53, "633 nm": 56, "650 nm": 56}, "permittivity_at_633_nm": {"ε1": -1.8, "ε2": 21}, "dip_in_reflectance": {"wavelength_nm": 520, "reflectance_percent": 53}, "interband_ε2": {"0.5 eV": 81, "0.75 eV": 63, "1 eV": 55, "1.25 eV": 39, "1.5 eV": 29, "2 eV": 21, "3 eV": 20, "5 eV": 7.5}, "plasmonic_quality_−ε1/ε2_at_633_nm": 0.08, "colour_CIELAB": {"L*": 78, "a*": 3, "b*": -2, "C*": 4}, "sunlight_absorbed_by_an_opaque_piece_percent": 38, "daylight_through_a_10_nm_film_percent": 22, "width_of_hyperbolic_range_eV": 0.0, "absorption_of_a_small_sphere_in_water_um2_per_um3": {"400 to 700 nm": 12, "700 to 1350 nm": 4.4}, "mean_interband_ε2_from_800_to_2500_nm": 52}, "structure": {"origin_choice": 2, "cell": {"a": 6.561, "c": 13.06}, "sites": [["Ir", "4a", 0, 0.25, 0.125], ["Bi", "16f", 0.1853, 0.0082, 0.2828]], "relaxed_in": "r²SCAN+rVV10", "starting_structure": "a calculated one from the Alexandria database"}, "ground_state": {"method": "r²SCAN+rVV10", "program": "dft", "energy_above_hull_meV_per_atom": 124, "magnetic_order": "none"}, "notes_on_the_results": {"notes": ["The free electrons' plasma energy is 3.91 eV (3.7 across c and 4.3 along c). The plasmon is given for light polarised along c, where the crystal conducts best. With the transitions between bands, the lowest plasmon lies at 15.55 eV, where that polarisation's ε₁ rises through zero and ε₂, with the free electrons' part, is 0.68.", "For light polarised along c, the ε₂ of the transitions between bands is already over 1 at 0.3 eV, the lowest energy that is looked at, so no onset is given. A clear window, in which it stays under 1 just above the plasmon, is looked for only where the plasmon lies under 5 eV.", "At 633 nm, by axis, ε is 0.40 + 19i across c and −6.0 + 25i along c. Depending on the polarisation, it reflects 53% across c and 62% along c, a contrast of 9 points.", "The absorption of a small sphere of it in water has no strong, clear peak between 0.5 and 5 eV, but rises to 66 μm² per μm³ by 5 eV. The sphere's plasmon needs ε₁ near −3.5 and a small ε₂.", "From 1.91 eV to 2.88 eV, ε₁ is negative for one polarisation and positive for another. But to count as hyperbolic it has to be larger in size than ε₂ in both, and no such range is 0.05 eV wide. Within that stretch it comes nearest at 2.28 eV, where ε is 3.9 + 18i across c and −4.9 + 23i along c.", "The remaining notes are on the crystal's structure and ground state.", "Another structure of this formula, a measured one (COD 4341380) in space group R-3m, lies 58 meV per atom below the crystal."]}, "run_times": {"this_property": ["r²SCAN+rVV10 single point with independent-particle optics (10 atoms, 245 k-points, 166 bands, k·p interpolation between the k-points): 55 s on 16 vCPUs (Intel Xeon)."]}}